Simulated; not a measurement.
{"property": "XPS core-level shifts at a defect", "host": "cubic BN", "formula": "BN", "space_group": "F-43m", "defect": "S on a site of N next to S on a site of N", "symbol": "S_N–S_N(0)", "charge": 0, "series": ["Core-level shifts of S in cubic BN", "Core-level shifts of the host's atoms around a guest on a site of N next to S on a site of N in cubic BN"], "method": "Every value is calculated by DFT, and not measured, in the plane-wave PAW program VASP 6.6.1. The cell has 216 sites, on a lattice from r²SCAN in our DFT code, with one mean-value k-point, a cutoff of 410 eV and the PAW files B_GW, N and S_GW. The start is the lowest state of this charge in an earlier search of many sites, shapes and spins, in r²SCAN and HSE06. Its relaxation is in the meta-GGA r²SCAN, as a closed shell. That state's bonds, charges and core levels are used to choose at most three atoms, within 5.5 Å of the defect. On that structure, r²SCAN, the screened hybrid HSE06 and the GGA PBEsol give each one's binding energy as the difference of two total energies (ΔSCF), without and with a whole core hole. Its electron leaves the cell, the valence electrons relax, and the atoms and the other core electrons are held. The hole has no spin, and there is no spin–orbit coupling. Such an energy holds a constant of the PAW file, so only its shift is given, from a reference in the same supercell. Our own code aligns each cell with the perfect one by its far atoms' core levels, and takes out the potential of a charged defect's images, as Kumagai and Oba's point charges (Phys. Rev. B 89, 195205) in the crystal's calculated static permittivity. Bader charges are from critic2, with the smooth valence density summed in the whole density's basins, so they can differ from all-electron ones. The warm-ups start from neutral atoms' density, which in a charged cell draws a harmless warning from VASP's mixer (BRMIX).", "definitions": "A positive shift is to a higher binding energy. It's that between two peaks of one sample, with one Fermi level, in the limit of few defects. A defect that moves the Fermi level also moves all the peaks together, which isn't counted. A charged defect's own potential is counted, with no screening by free carriers or by a nearby defect of the other sign. The initial-state part is from the Kohn–Sham core level in the ground state, and the screening part is the rest, which is negative where the electrons screen the hole better than at the reference. The final state is the one that an SCF with a closed shell reached, and there are no satellites, widths or intensities. Few atoms lie beside a dilute defect, so a shift doesn't show that its peak could be seen. A small v is a vacancy.", "lab_check": "This method missed its lab check, whose mark was a mean miss of 25%. On 36 shifts of a host's atom with one or two known bonds changed, r²SCAN's mean miss was 0.63 eV, or 56% of the measured shifts' mean size (59% in HSE06 and 52% in PBEsol). Of the 34 that were measured at 0.3 eV or more, it gave 33 the right sign and 1 almost no shift, but it gave the smaller shift of Si–H in silicon the wrong sign. All are lines of O, C, Si, Ge or As, so no metal's line was checked, and none was measured at a lone defect in a bulk crystal. They are of the same bond at a surface, at an interface or in a film, where its strain, screening and charge differ. Our shift was too large in 13 of the 14 where our defect was charged (mostly O–H), and too small in 15 of the 22 where it was neutral. On 6 shifts between two forms of a guest, mostly in heavily doped or implanted samples, r²SCAN's mean miss was 2.55 eV (89%), with every sign right. Most of that miss is from two shifts in SiO₂ between forms of opposite charge, which it made about 2.5 times too large.", "known_error": "In our tests in r²SCAN, a cell about twice as large moved 35 shifts at 16 charged defects by a mean 0.02 eV (1.5% of their mean size) and at most 0.08, and 12 shifts at 6 neutral ones by a mean 0.04 eV (6%) and at most 0.15, at a deep defect in silicon. A cutoff of 600 eV with harder PAW files for the light elements moved 20 shifts by a mean 0.01 eV (0.7%). Like atoms' core levels in the perfect cells differ by up to 0.04 eV, and mostly by under 0.01, so a shift of under 0.1 eV means little. Searching 61 defects again, with three times the random moves, found a lower state at 7 of their 183 stable charges (4%).", "notes": ["In our tests on a few gas molecules, the frozen core of this PAW file for S made S 2p shifts about 6% larger than all-electron ΔSCF's in PySCF.", "In our test on one pair of gas molecules, the frozen core of this PAW file for B made the B 1s shift 7% larger than all-electron ΔSCF's in PySCF."], "lines": [{"line": "S 2p", "atom": "S1", "which": "the defect's own S", "neighbours_in_r²SCAN": "4 B at 1.77 to 2.23 Å", "against": "the line of S_N(+1) in the same crystal", "shift_eV": {"r²SCAN": -2.07, "HSE06": -2.11, "PBEsol": -2.0}, "agreement_between_methods": "The three methods agree on the sign. They span 0.11 eV, or 5% of their mean size.", "parts_in_r²SCAN_eV": {"initial_state": -2.03, "screening": -0.04}, "alignment_and_images_included_in_r²SCAN_eV": -0.4, "reference_sites_in_r²SCAN": [{"neighbours": "4 B at 1.78 Å", "Bader_charge_e": -1.38}]}, {"line": "S 2p", "atom": "S2", "which": "the defect's own S", "neighbours_in_r²SCAN": "4 B at 1.73 to 1.79 Å", "against": "the line of S_N(+1) in the same crystal", "shift_eV": {"r²SCAN": -0.94, "HSE06": -0.93, "PBEsol": -0.91}, "agreement_between_methods": "The three methods agree on the sign. They span 0.03 eV, or 3% of their mean size.", "parts_in_r²SCAN_eV": {"initial_state": -0.81, "screening": -0.13}, "alignment_and_images_included_in_r²SCAN_eV": -0.4, "reference_sites_in_r²SCAN": [{"neighbours": "4 B at 1.78 Å", "Bader_charge_e": -1.38}]}, {"line": "B 1s", "atom": "B3", "which": "the B whose bonds the defect changes most, or one of several such, which is on or near a site of its own, 1.7 Å from the nearest part of the defect", "neighbours_in_r²SCAN": "2 N at 1.49 to 1.51 Å, 1 B at 1.64 Å and 2 S at 1.73 to 2.23 Å", "against": "the line of B in the perfect crystal", "shift_eV": {"r²SCAN": -2.58, "HSE06": -2.66, "PBEsol": -2.37}, "agreement_between_methods": "The three methods agree on the sign. They span 0.29 eV, or 11% of their mean size.", "parts_in_r²SCAN_eV": {"initial_state": -1.85, "screening": -0.73}, "alignment_and_images_included_in_r²SCAN_eV": 0.23, "reference_sites_in_r²SCAN": [{"neighbours": "4 N at 1.56 Å", "Bader_charge_e": 2.19}]}], "structure_in_r²SCAN": {"shape": "One S lies on a 4-fold site of N, with 4 B at 1.77 to 2.23 Å. One S lies on a 4-fold site of N, with 4 B at 1.73 to 1.79 Å. Those two atoms are 2.58 Å apart. Of the host's other atoms, these have drawn together: B–B from 2.55 to 1.64 Å. Of the host's other atoms, these have drawn apart: N–B from 1.56 to 2.04 Å.", "largest_force_eV_per_Å": 0.03, "triplet_above_the_closed_shell_at_this_structure_and_k_point_eV": 2.32, "nearest_and_most_shifted_atoms": {"columns": "atom, x, y and z (Å from the defect's middle), and initial-state shift (eV; B 1s, N 1s and S 2p) from its own site in the perfect crystal, or for one of the defect's own atoms from its reference", "rows": ["S1 -0.910 0.006 -0.913 -2.03", "S2 0.910 -0.006 0.913 -0.81", "B3 0.237 -1.475 0.298 -1.85", "B4 0.078 1.040 -1.951 +0.00", "B5 -1.946 -0.997 -1.939 -0.08", "B6 -1.953 1.034 0.088 +0.01", "B7 1.969 -0.978 1.956 -0.10", "B8 1.906 1.039 -0.145 +0.30", "B9 -0.149 1.034 1.914 +0.27", "N10 0.947 -1.799 2.758 +0.00", "N11 2.722 1.845 0.883 +0.46", "N12 0.879 1.844 2.727 +0.44", "N13 2.762 -1.823 0.911 +0.18", "N14 0.914 0.024 -2.761 +0.32", "N15 2.723 0.018 -0.950 +0.40", "N16 -0.933 -1.827 -2.759 +0.21", "N17 -1.075 -1.852 0.905 -0.51", "N18 0.924 1.893 -0.967 +0.52", "N19 -0.969 1.890 0.931 +0.49", "B20 0.239 -2.512 1.570 -0.98", "B21 -0.020 2.758 -0.014 +0.48", "N22 -0.966 -3.658 2.753 -1.71", "B23 -0.047 -4.495 3.591 -0.49"]}, "references": {"S_N(+1)": "One S lies on a 4-fold site of N, with 4 B at 1.78 Å."}, "primitive_cell_Å": ["1.8049 -1.8049 0.0000", "-1.8049 0.0000 -1.8049", "1.8049 1.8049 0.0000"], "supercell_matrix": [[-3, 0, 3], [-3, 0, -3], [-3, -6, -3]], "nearest_image_Å": 10.8}, "run_times": ["r²SCAN relaxation in VASP, with core levels and a triplet's single point, 2 runs (216 atoms): 294 to 669 s each on 16 vCPUs (AMD EPYC).", "r²SCAN relaxation of the perfect cell in VASP, with core levels (216 atoms): 154 s on 16 vCPUs (AMD EPYC).", "r²SCAN single point in VASP, and its Bader charges in critic2, 3 runs (216 atoms): 102 to 168 s each on 16 vCPUs (AMD EPYC).", "r²SCAN single points without a core hole and with each, in VASP, from a semilocal warm-up, 4 runs (216 atoms): 161 to 410 s each on 16 vCPUs (AMD EPYC, Intel Xeon).", "HSE06 single point without a core hole, in VASP, from a semilocal warm-up, 3 runs (216 atoms): 336 to 555 s each on 16 vCPUs (Intel Xeon).", "HSE06 single point with a core hole, in VASP, from a semilocal warm-up, 6 runs (216 atoms): 319 to 721 s each on 16 vCPUs (AMD EPYC, Intel Xeon).", "PBEsol single points without a core hole and with each, in VASP, from a semilocal warm-up, 4 runs (216 atoms): 98 to 290 s each on 16 vCPUs (AMD EPYC, Intel Xeon).", "PBEsol single point without a core hole, in VASP, from a semilocal warm-up (216 atoms): 150 s on 16 vCPUs (AMD EPYC)."]}